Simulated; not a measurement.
{"formula": "C8H8DyNO9", "space_group": "P-1", "property": "refractive index and optical absorption", "method": {"name": "r²SCAN+rVV10 by independent particles, moved to HSE06's gap, without excitons, local fields, phonons or spin–orbit coupling", "program": "our DFT code"}, "notes": ["Local fields would lower the index and the absorption most for light polarised perpendicular to its layers. In our tests on four layered semiconductors, that index less the one within the layers was 0.2 to 0.6 too high, so a large birefringence may be half the real one, and a small one many times too small or of the wrong sign. The 4f electrons of Dy are held in the core, so every transition from or to them is missing, and the real crystal can absorb light below these onsets.", "The onsets share the error of HSE06's gap. In our tests on six semiconductors with 4f electrons in the core, HSE06's gap was narrower than the measured one, mostly an edge of absorption, by 0.35 eV on average and by up to 0.6.", "Coordinates of k are in the reciprocal axes of the conventional cell.", "The remaining notes are on the crystal's structure and ground state.", "Dy is calculated as trivalent, with its 4f electrons held in the core, so their moment and levels are left out. Its PAW file is pslibrary's, regenerated with an added f projector that was set by agreement with VASP.", "The gap in r²SCAN+rVV10 is usually too narrow, but the 4f levels that are left out, above all Pr's and Tb's, can really lie inside a wide gap, and make the real one narrower still."], "values": {"refractive_index_at_long_wavelengths": 1.71, "electronic_permittivity": 2.93, "refractive_index_at_589_nm": 1.75, "refractive_index_at_589_nm_by_polarisation": {"at 15° from a": 1.53, "at 53° from b": 1.84, "at 33° from c": 1.87}, "birefringence_at_long_wavelengths": 0.297, "birefringence_at_589_nm": 0.346, "abbe_number": 22, "onset_of_direct_absorption_at_1_per_μm_eV": 3.94, "onset_above_band_gap_eV": 0.1, "onset_of_direct_absorption_at_10_per_μm_eV": 4.0, "direct_absorption_at_589_nm_per_μm": 0, "efficiency_of_an_ideal_solar_cell_0.5_μm_thick_by_direct_absorption_percent": 0.1}, "structure": {"cell": {"a": 6.383, "b": 9.521, "c": 9.585, "alpha": 72.32, "beta": 78.04, "gamma": 80.44}, "sites": [["N", "2i", 0.2311, 0.0539, 0.4556], ["H", "2i", 0.058, 0.3545, 0.7105], ["H", "2i", 0.0186, 0.4046, 0.3397], ["H", "2i", 0.0342, 0.248, 0.8666], ["H", "2i", 0.1008, 0.3344, 0.0998], ["H", "2i", 0.1163, 0.2111, 0.5677], ["H", "2i", 0.2654, 0.9817, 0.555], ["H", "2i", 0.2747, 1.0053, 0.8047], ["H", "2i", 0.298, 0.8402, 0.8175], ["Dy", "2i", 0.4111, 0.7116, 0.2004], ["C", "2i", 0.091, 0.2955, 0.3342], ["C", "2i", 0.1374, 0.2549, 0.2023], ["C", "2i", 0.143, 0.1912, 0.4599], ["C", "2i", 0.2258, 0.1132, 0.1977], ["C", "2i", 0.272, 0.0046, 0.331], ["C", "2i", 0.2668, 0.0742, 0.0562], ["C", "2i", 0.382, 0.4828, 0.5178], ["C", "2i", 0.4462, 0.5597, 0.9394], ["O", "2i", 0.0514, 0.6944, 0.2095], ["O", "2i", 0.262, 0.5535, 0.4265], ["O", "2i", 0.2642, 0.9376, 0.7495], ["O", "2i", 0.2787, 0.1806, 0.9355], ["O", "2i", 0.2863, 0.9416, 0.055], ["O", "2i", 0.3292, 0.3853, 0.6373], ["O", "2i", 0.3476, 0.871, 0.3451], ["O", "2i", 0.3806, 0.6825, 0.9659], ["O", "2i", 0.4333, 0.5249, 0.8261]], "relaxed_in": "r²SCAN+rVV10", "starting_structure": "a measured one from the Crystallography Open Database"}, "ground_state": {"method": "r²SCAN+rVV10", "program": "our DFT code", "energy_above_hull_meV_per_atom": 113, "magnetic_order_without_4f_moments": "none"}, "notes_on_the_results": {"notes": ["Every transition is moved up by 0.83 eV, which makes the least direct gap 3.93 eV, as in HSE06. The band gap in HSE06 is 3.84 eV, and without phonons nothing is absorbed between the two.", "The transition across r²SCAN+rVV10's least direct gap, at the zone-boundary point k = (0.5, 0, 0.5), is forbidden or nearly so: its Kane energy 2|p|²/m is under 0.01 eV. The first transition at that point whose mean Kane energy is 1 eV or more lies 1.43 eV higher. But absorption is strong just above that gap, so the transition across the least direct gap doesn't describe the edge.", "Some polarisation reaches 1 per μm at 3.93 eV, and at 4.59 eV all of them do, a spread of 0.66 eV. The first polarisation lies at 13° from c and the last at 27° from a, 80° apart. In between, the strongest absorption falls back to 0.37 per μm, at 4.44 eV.", "Up to 11 eV, the mean ε₂, smoothed, has 5 peaks, of which the lowest in energy and the most prominent are 2.7 at 4.2 eV, 2.8 at 5.5 eV, 2.6 at 6.3 eV and 2.1 at 9.1 eV."], "on_the_method": {"known_error": "We have no test with 4f electrons held in the core, and in our tests on 54 other crystals with direct gaps over 1.2 eV, it missed the refractive index measured below the gap by 3% on average."}}, "run_times": {"this_property": ["Our DFT code, HSE06 single point with band energies (54 atoms, 12 k-points, bands at 6 k-points): 5.6 min on 16 vCPUs (AMD EPYC).", "Our DFT code, r²SCAN+rVV10 single point with independent-particle optics, 2 runs (54 atoms, 36 k-points): 41 s (1 k-point for the optics, 86 empty bands) and 7.5 min (141 empty bands) on 16 vCPUs (AMD EPYC).", "Together these used 3.7 vCPU-hours."]}}